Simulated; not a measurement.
{"material": "amorphous Ti₀.₉Sn₀.₁O₂ on GaN", "family": "amorphous insulators on GaN and silicon carbide", "design": {"channel": "GaN", "host": "Ti", "guest": "Sn", "share": 0.1, "nitrogen": 0}, "what": "one periodic stack of amorphous Ti₀.₉Sn₀.₁O₂ and GaN(0001), with two interfaces", "formula": "Ga120Sn4Ti33H18N120O83", "method": "Quenched from the melt with the learned potential PET-MAD, and partly relaxed in r²SCAN with the channel's inner planes held. The barriers use this stack's line-up, HSE06 edges for the channel, and dielectric-dependent PBE0 edges for the vibrating glass. The channel is two mirrored halves, whose backs are capped with hydrogen and face each other across a gap.", "check_against_measurements": {"summary": "Barriers for holes were compared with 18 photoemission values from three groups, mostly of simple oxides on GaN. A change of insulator within one group's values was 0.63 eV off, against 1.03 eV for predicting no change, but among the metal oxides alone it was hardly better than predicting no change. Barriers for electrons failed the same check (1.6 eV off, no better than no change), and oxynitrides, the interface's own dipole and the other properties are unchecked.", "properties": {"barrier for holes": {"bar": "missed, with an error in a change of 0.63 eV, where 0.5 was allowed and predicting no change gives 1.03", "least_change_taken_as_resolved": "0.65 eV"}}, "failed": {"barrier for electrons": "an error in a change of 1.63 eV, against a bar of 0.50 and 1.60 for predicting no change"}}, "known_limit": "Against 12 measured cases on GaN and SiC, ten of this method's conduction edges were within about 0.8 eV, as often high as low. MgO's was about 3 eV too low, and that of an oxide of Al and Ti 1.5 eV too high. So a change in the barrier for electrons between insulators was no better than predicting none.", "caveats": ["By our own rule, a cell is partly crystallised if its cations' strongest Bragg peak is over half a perfect crystal's. Glassy ones have 0.15 to 0.4 of it, and some lie between.", "The hybrid's gaps of these glasses can miss those of real films by about 2 eV either way. Silica's is 9.9 eV against a measured 8.9 (Afanas'ev and Stesmans, 2000), and MgO's barriers on GaN are 2.3 eV for holes and 0.1 for electrons, against a measured 1.2 and 2.8 (Supardan and colleagues, 2019)."], "against_photoemission": "This very pair wasn't compared. In the check's TiO₂ on GaN, the insulator's conduction edge over the channel's valence edge is 0.53 eV above one group's measured value, and the barrier for holes is 0.34 eV above one group's measured value. This design may miss by another amount.", "quench_ps": 14.4, "partly_crystallised": false, "strongest_bragg_peak_of_the_cations": 0.413, "barriers_ev": {"electrons": 0.589, "holes": 0.948}, "r2scan_gap_at_one_k_point_ev": 2.383, "largest_force_left_ev_angstrom": 0.106, "structure_from_learned_potential": {"lattice_angstrom": [[9.567, 5.524, 0.0], [-9.567, 5.524, 0.0], [0.0, 0.0, 45.706]], "sites_fractional": [["Ga", 0.0026, 0.5117, 0.6153], ["Ga", 0.169, 0.8393, 0.6135], ["Ga", 0.9981, 0.0081, 0.6143], ["Ga", 0.1696, 0.3379, 0.615], ["Ga", 0.3311, 0.6659, 0.6154], ["Ga", 0.3308, 0.1695, 0.6129], ["Ga", 0.4979, 0.5054, 0.6131], ["Ga", 0.6678, 0.8397, 0.6126], ["Ga", 0.4987, 0.0063, 0.6107], ["Ga", 0.6706, 0.3404, 0.6141], ["Ga", 0.8329, 0.6724, 0.6133], ["Ga", 0.8317, 0.1707, 0.6134], ["N", 0.1686, 0.672, 0.5997], ["N", 0.3315, 0.0046, 0.5981], ["N", 0.1651, 0.1713, 0.5993], ["N", 0.331, 0.5026, 0.599], ["N", 0.4971, 0.8353, 0.6007], ["N", 0.5017, 0.3375, 0.601], ["N", 0.6664, 0.6716, 0.599], ["N", 0.8325, 0.0059, 0.5987], ["N", 0.6686, 0.1745, 0.5987], ["N", 0.8346, 0.5056, 0.5996], ["N", 0.0008, 0.8405, 0.6009], ["N", 0.0012, 0.3408, 0.6023], ["Ga", 0.1672, 0.6671, 0.5574], ["Ga", 0.3326, 0.0004, 0.5563], ["Ga", 0.1662, 0.1674, 0.5571], ["Ga", 0.3325, 0.5001, 0.557], ["Ga", 0.499, 0.8324, 0.5573], ["Ga", 0.5005, 0.3338, 0.5575], ["Ga", 0.6666, 0.667, 0.5568], ["Ga", 0.8335, 0.0007, 0.5567], ["Ga", 0.6676, 0.1683, 0.5566], ["Ga", 0.8337, 0.5006, 0.5572], ["Ga", 0.0006, 0.8347, 0.5576], ["Ga", 0.0006, 0.3347, 0.5582], ["N", 0.0, 0.5, 0.543], ["N", 0.1667, 0.8333, 0.543], ["N", 0.0, 0.0, 0.543], ["N", 0.1667, 0.3333, 0.543], ["N", 0.3333, 0.6667, 0.543], ["N", 0.3333, 0.1667, 0.543], ["N", 0.5, 0.5, 0.543], ["N", 0.6667, 0.8333, 0.543], ["N", 0.5, 0.0, 0.543], ["N", 0.6667, 0.3333, 0.543], ["N", 0.8333, 0.6667, 0.543], ["N", 0.8333, 0.1667, 0.543], ["Ga", 0.0, 0.5, 0.5002], ["Ga", 0.1667, 0.8333, 0.5002], ["Ga", 0.0, 0.0, 0.5002], ["Ga", 0.1667, 0.3333, 0.5002], ["Ga", 0.3333, 0.6667, 0.5002], ["Ga", 0.3333, 0.1667, 0.5002], ["Ga", 0.5, 0.5, 0.5002], ["Ga", 0.6667, 0.8333, 0.5002], ["Ga", 0.5, 0.0, 0.5002], ["Ga", 0.6667, 0.3333, 0.5002], ["Ga", 0.8333, 0.6667, 0.5002], ["Ga", 0.8333, 0.1667, 0.5002], ["N", 0.1667, 0.6667, 0.4862], ["N", 0.3333, 1.0, 0.4862], ["N", 0.1667, 0.1667, 0.4862], ["N", 0.3333, 0.5, 0.4862], ["N", 0.5, 0.8333, 0.4862], ["N", 0.5, 0.3333, 0.4862], ["N", 0.6667, 0.6667, 0.4862], ["N", 0.8333, 1.0, 0.4862], ["N", 0.6667, 0.1667, 0.4862], ["N", 0.8333, 0.5, 0.4862], ["N", 0.0, 0.8333, 0.4862], ["N", 1.0, 0.3333, 0.4862], ["Ga", 0.1667, 0.6667, 0.4434], ["Ga", 0.3333, 1.0, 0.4434], ["Ga", 0.1667, 0.1667, 0.4434], ["Ga", 0.3333, 0.5, 0.4434], ["Ga", 0.5, 0.8333, 0.4434], ["Ga", 0.5, 0.3333, 0.4434], ["Ga", 0.6667, 0.6667, 0.4434], ["Ga", 0.8333, 1.0, 0.4434], ["Ga", 0.6667, 0.1667, 0.4434], ["Ga", 0.8333, 0.5, 0.4434], ["Ga", 0.0, 0.8333, 0.4434], ["Ga", 1.0, 0.3333, 0.4434], ["N", 0.0, 0.5, 0.4294], ["N", 0.1667, 0.8333, 0.4294], ["N", 0.0, 0.0, 0.4294], ["N", 0.1667, 0.3333, 0.4294], ["N", 0.3333, 0.6667, 0.4294], ["N", 0.3333, 0.1667, 0.4294], ["N", 0.5, 0.5, 0.4294], ["N", 0.6667, 0.8333, 0.4294], ["N", 0.5, 0.0, 0.4294], ["N", 0.6667, 0.3333, 0.4294], ["N", 0.8333, 0.6667, 0.4294], ["N", 0.8333, 0.1667, 0.4294], ["Ga", 0.0, 0.5, 0.3866], ["Ga", 0.1667, 0.8333, 0.3866], ["Ga", 0.0, 0.0, 0.3866], ["Ga", 0.1667, 0.3333, 0.3866], ["Ga", 0.3333, 0.6667, 0.3866], ["Ga", 0.3333, 0.1667, 0.3866], ["Ga", 0.5, 0.5, 0.3866], ["Ga", 0.6667, 0.8333, 0.3866], ["Ga", 0.5, 0.0, 0.3866], ["Ga", 0.6667, 0.3333, 0.3866], ["Ga", 0.8333, 0.6667, 0.3866], ["Ga", 0.8333, 0.1667, 0.3866], ["N", 0.1667, 0.6667, 0.3726], ["N", 0.3333, 1.0, 0.3726], ["N", 0.1667, 0.1667, 0.3726], ["N", 0.3333, 0.5, 0.3726], ["N", 0.5, 0.8333, 0.3726], ["N", 0.5, 0.3333, 0.3726], ["N", 0.6667, 0.6667, 0.3726], ["N", 0.8333, 1.0, 0.3726], ["N", 0.6667, 0.1667, 0.3726], ["N", 0.8333, 0.5, 0.3726], ["N", 0.0, 0.8333, 0.3726], ["N", 1.0, 0.3333, 0.3726], ["H", 0.3333, 1.0, 0.3503], ["H", 0.1667, 0.1667, 0.3503], ["H", 0.3333, 0.5, 0.3503], ["H", 0.5, 0.8333, 0.3503], ["H", 0.6667, 0.6667, 0.3503], ["H", 0.6667, 0.1667, 0.3503], ["H", 0.8333, 0.5, 0.3503], ["H", 0.0, 0.8333, 0.3503], ["H", 1.0, 0.3333, 0.3503], ["Ga", 0.9937, 0.4927, 0.9978], ["Ga", 0.1641, 0.8358, 0.0011], ["Ga", 0.9912, 0.9921, 0.0002], ["Ga", 0.163, 0.3313, 0.001], ["Ga", 0.3286, 0.662, 0.0011], ["Ga", 0.3325, 0.1666, 0.9999], ["Ga", 0.4954, 0.4964, 0.0004], ["Ga", 0.6616, 0.8313, 0.9999], ["Ga", 0.4936, 0.9984, 0.0009], ["Ga", 0.6644, 0.3344, 0.0001], ["Ga", 0.835, 0.6642, 0.0], ["Ga", 0.8306, 0.1613, 0.9994], ["N", 0.16, 0.6633, 0.0123], ["N", 0.3308, 0.0013, 0.0155], ["N", 0.1614, 0.1618, 0.0126], ["N", 0.3301, 0.4969, 0.0151], ["N", 0.4952, 0.831, 0.0143], ["N", 0.4976, 0.332, 0.0147], ["N", 0.6654, 0.6645, 0.0124], ["N", 0.8271, 0.9958, 0.0149], ["N", 0.6646, 0.1658, 0.0126], ["N", 0.8323, 0.4966, 0.0144], ["N", 0.9964, 0.8307, 0.015], ["N", 0.9953, 0.3299, 0.0139], ["Ga", 0.1653, 0.6659, 0.0561], ["Ga", 0.3334, 0.0006, 0.0573], ["Ga", 0.1661, 0.1657, 0.0563], ["Ga", 0.3332, 0.4996, 0.0573], ["Ga", 0.4999, 0.8332, 0.0568], ["Ga", 0.4999, 0.333, 0.057], ["Ga", 0.6669, 0.6665, 0.0562], ["Ga", 0.8326, 0.9997, 0.057], ["Ga", 0.6668, 0.1668, 0.0562], ["Ga", 0.8338, 0.4996, 0.0567], ["Ga", 0.9995, 0.8331, 0.0571], ["Ga", 0.9991, 0.3332, 0.0565], ["N", 0.0, 0.5, 0.0708], ["N", 0.1667, 0.8333, 0.0708], ["N", 0.0, 0.0, 0.0708], ["N", 0.1667, 0.3333, 0.0708], ["N", 0.3333, 0.6667, 0.0708], ["N", 0.3333, 0.1667, 0.0708], ["N", 0.5, 0.5, 0.0708], ["N", 0.6667, 0.8333, 0.0708], ["N", 0.5, 0.0, 0.0708], ["N", 0.6667, 0.3333, 0.0708], ["N", 0.8333, 0.6667, 0.0708], ["N", 0.8333, 0.1667, 0.0708], ["Ga", 0.0, 0.5, 0.1136], ["Ga", 0.1667, 0.8333, 0.1136], ["Ga", 0.0, 0.0, 0.1136], ["Ga", 0.1667, 0.3333, 0.1136], ["Ga", 0.3333, 0.6667, 0.1136], ["Ga", 0.3333, 0.1667, 0.1136], ["Ga", 0.5, 0.5, 0.1136], ["Ga", 0.6667, 0.8333, 0.1136], ["Ga", 0.5, 0.0, 0.1136], ["Ga", 0.6667, 0.3333, 0.1136], ["Ga", 0.8333, 0.6667, 0.1136], ["Ga", 0.8333, 0.1667, 0.1136], ["N", 0.1667, 0.6667, 0.1277], ["N", 0.3333, 1.0, 0.1277], ["N", 0.1667, 0.1667, 0.1277], ["N", 0.3333, 0.5, 0.1277], ["N", 0.5, 0.8333, 0.1277], ["N", 0.5, 0.3333, 0.1277], ["N", 0.6667, 0.6667, 0.1277], ["N", 0.8333, 1.0, 0.1277], ["N", 0.6667, 0.1667, 0.1277], ["N", 0.8333, 0.5, 0.1277], ["N", 0.0, 0.8333, 0.1277], ["N", 1.0, 0.3333, 0.1277], ["Ga", 0.1667, 0.6667, 0.1705], ["Ga", 0.3333, 1.0, 0.1705], ["Ga", 0.1667, 0.1667, 0.1705], ["Ga", 0.3333, 0.5, 0.1705], ["Ga", 0.5, 0.8333, 0.1705], ["Ga", 0.5, 0.3333, 0.1705], ["Ga", 0.6667, 0.6667, 0.1705], ["Ga", 0.8333, 1.0, 0.1705], ["Ga", 0.6667, 0.1667, 0.1705], ["Ga", 0.8333, 0.5, 0.1705], ["Ga", 0.0, 0.8333, 0.1705], ["Ga", 1.0, 0.3333, 0.1705], ["N", 0.0, 0.5, 0.1845], ["N", 0.1667, 0.8333, 0.1845], ["N", 0.0, 0.0, 0.1845], ["N", 0.1667, 0.3333, 0.1845], ["N", 0.3333, 0.6667, 0.1845], ["N", 0.3333, 0.1667, 0.1845], ["N", 0.5, 0.5, 0.1845], ["N", 0.6667, 0.8333, 0.1845], ["N", 0.5, 0.0, 0.1845], ["N", 0.6667, 0.3333, 0.1845], ["N", 0.8333, 0.6667, 0.1845], ["N", 0.8333, 0.1667, 0.1845], ["Ga", 0.0, 0.5, 0.2273], ["Ga", 0.1667, 0.8333, 0.2273], ["Ga", 0.0, 0.0, 0.2273], ["Ga", 0.1667, 0.3333, 0.2273], ["Ga", 0.3333, 0.6667, 0.2273], ["Ga", 0.3333, 0.1667, 0.2273], ["Ga", 0.5, 0.5, 0.2273], ["Ga", 0.6667, 0.8333, 0.2273], ["Ga", 0.5, 0.0, 0.2273], ["Ga", 0.6667, 0.3333, 0.2273], ["Ga", 0.8333, 0.6667, 0.2273], ["Ga", 0.8333, 0.1667, 0.2273], ["N", 0.1667, 0.6667, 0.2413], ["N", 0.3333, 1.0, 0.2413], ["N", 0.1667, 0.1667, 0.2413], ["N", 0.3333, 0.5, 0.2413], ["N", 0.5, 0.8333, 0.2413], ["N", 0.5, 0.3333, 0.2413], ["N", 0.6667, 0.6667, 0.2413], ["N", 0.8333, 1.0, 0.2413], ["N", 0.6667, 0.1667, 0.2413], ["N", 0.8333, 0.5, 0.2413], ["N", 0.0, 0.8333, 0.2413], ["N", 1.0, 0.3333, 0.2413], ["H", 0.3333, 1.0, 0.2636], ["H", 0.1667, 0.1667, 0.2636], ["H", 0.3333, 0.5, 0.2636], ["H", 0.5, 0.8333, 0.2636], ["H", 0.6667, 0.6667, 0.2636], ["H", 0.6667, 0.1667, 0.2636], ["H", 0.8333, 0.5, 0.2636], ["H", 0.0, 0.8333, 0.2636], ["H", 1.0, 0.3333, 0.2636], ["Ti", 0.269, 0.3342, 0.8785], ["Ti", 0.6441, 0.1497, 0.9018], ["Ti", 0.8988, 0.5716, 0.8271], ["O", 0.4587, 0.9798, 0.9612], ["O", 0.4927, 0.2423, 0.7956], ["Ti", 0.6349, 0.1622, 0.6743], ["O", 0.2433, 0.3162, 0.7958], ["O", 0.3885, 0.3078, 0.8543], ["Ti", 0.8421, 0.5164, 0.6775], ["O", 0.1655, 0.9768, 0.9076], ["O", 0.81, 0.6573, 0.6532], ["O", 0.0744, 0.3237, 0.75], ["O", 0.8849, 0.4284, 0.7046], ["O", 0.355, 0.86, 0.6937], ["O", 0.4777, 0.819, 0.8551], ["O", 0.9634, 0.4537, 0.9567], ["O", 0.0041, 0.5655, 0.6544], ["O", 0.6894, 0.851, 0.6528], ["O", 0.3399, 0.6505, 0.9608], ["O", 0.6616, 0.6787, 0.7577], ["O", 0.1772, 0.0368, 0.6977], ["Ti", 0.2421, 0.3103, 0.7551], ["O", 0.0691, 0.6046, 0.7556], ["O", 0.1222, 0.1735, 0.8727], ["O", 0.6643, 0.0494, 0.7], ["O", 0.8473, 0.1424, 0.9595], ["O", 0.7931, 0.149, 0.6534], ["O", 0.9699, 0.7392, 0.8122], ["O", 0.2407, 0.8767, 0.8533], ["O", 0.4504, 0.9624, 0.8065], ["O", 0.7227, 0.1521, 0.7944], ["Ti", 0.0233, 0.4573, 0.7328], ["Ti", 0.1921, 0.7019, 0.6805], ["O", 0.9518, 0.1064, 0.9132], ["Ti", 0.1091, 0.7893, 0.7475], ["O", 0.6379, 0.989, 0.9141], ["Ti", 0.0271, 0.9963, 0.8898], ["Ti", 0.901, 0.219, 0.7769], ["O", 0.2008, 0.8519, 0.6533], ["Ti", 0.1299, 0.9086, 0.8254], ["O", 0.5046, 0.5092, 0.8101], ["Ti", 0.3212, 0.4832, 0.9374], ["O", 0.182, 0.5351, 0.7036], ["O", 0.1948, 0.337, 0.6552], ["Sn", 0.4744, 0.8325, 0.9378], ["O", 0.0562, 0.5497, 0.8308], ["Sn", 0.6569, 0.6779, 0.6754], ["O", 0.1865, 0.8799, 0.7856], ["O", 0.2537, 0.0884, 0.8136], ["O", 0.8231, 0.0241, 0.7654], ["Sn", 0.9848, 0.2972, 0.9321], ["O", 0.7152, 0.5643, 0.7025], ["O", 0.0165, 0.9214, 0.8542], ["Ti", 0.4383, 0.9534, 0.8456], ["Sn", 0.8172, 0.8658, 0.7451], ["Ti", 0.8214, 0.9616, 0.9369], ["O", 0.3621, 0.1801, 0.9591], ["Ti", 0.3085, 0.0198, 0.6775], ["O", 0.8505, 0.3293, 0.7559], ["Ti", 0.1729, 0.7635, 0.8915], ["O", 0.6649, 0.3703, 0.9601], ["O", 0.5738, 0.1057, 0.8641], ["O", 0.4336, 0.6601, 0.9125], ["O", 0.4128, 0.4735, 0.7541], ["O", 0.6858, 0.5084, 0.9143], ["Ti", 0.4782, 0.9767, 0.7242], ["Ti", 0.7296, 0.6513, 0.8862], ["Ti", 0.823, 0.026, 0.6788], ["O", 0.163, 0.3545, 0.9608], ["O", 0.2985, 0.6301, 0.6552], ["Ti", 0.1393, 0.1681, 0.6819], ["O", 0.874, 0.6507, 0.9612], ["O", 0.9717, 0.1293, 0.7017], ["O", 0.9752, 0.8355, 0.7474], ["O", 0.2333, 0.6566, 0.8808], ["O", 0.9977, 0.6446, 0.9087], ["Ti", 0.6707, 0.2995, 0.7768], ["O", 0.3031, 0.5896, 0.7957], ["O", 0.4869, 0.5879, 0.7037], ["O", 0.1785, 0.8906, 0.9626], ["O", 0.9833, 0.046, 0.6533], ["O", 0.8217, 0.2968, 0.9087], ["O", 0.2774, 0.4795, 0.8526], ["O", 0.4638, 0.4678, 0.9603], ["O", 0.2936, 0.9359, 0.7394], ["Ti", 0.4128, 0.6531, 0.8722], ["O", 0.7698, 0.8557, 0.7031], ["Ti", 0.5926, 0.9643, 0.7824], ["O", 0.53, 0.1021, 0.7574], ["Ti", 0.587, 0.5208, 0.7344], ["O", 0.171, 0.407, 0.9089], ["O", 0.4859, 0.1366, 0.6987], ["Ti", 0.3394, 0.0619, 0.775], ["O", 0.8345, 0.8401, 0.9036], ["O", 0.6464, 0.8435, 0.959], ["O", 0.3819, 0.3753, 0.9121], ["O", 0.2533, 0.3249, 0.7068], ["O", 0.7084, 0.3534, 0.6561], ["Ti", 0.3022, 0.0068, 0.9382], ["Ti", 0.4835, 0.6226, 0.7869], ["O", 0.628, 0.3962, 0.7488], ["Ti", 0.8618, 0.5311, 0.9352], ["O", 0.2987, 0.1472, 0.6525], ["Ti", 0.5204, 0.3457, 0.9359], ["O", 0.7716, 0.4348, 0.803], ["O", 0.588, 0.811, 0.798], ["O", 0.2695, 0.1606, 0.7553], ["O", 0.5727, 0.6328, 0.8704], ["O", 0.0783, 0.7174, 0.7062], ["O", 0.0093, 0.308, 0.8077], ["O", 0.508, 0.1888, 0.9159], ["O", 0.5277, 0.8731, 0.7467], ["O", 0.4887, 0.5307, 0.6522], ["Ti", 0.3873, 0.3074, 0.8155], ["O", 0.8124, 0.5999, 0.8593], ["Ti", 0.3123, 0.4915, 0.6827], ["Ti", 0.1613, 0.4733, 0.8198], ["O", 0.3309, 0.8703, 0.9149], ["O", 0.4987, 0.0541, 0.6492], ["O", 0.9333, 0.9468, 0.9618]]}, "structure_after_r2scan": {"lattice_angstrom": [[9.567, 5.524, 0.0], [-9.567, 5.524, 0.0], [0.0, 0.0, 45.706]], "sites_fractional": [["Ga", 0.0042, 0.5095, 0.6152], ["Ga", 0.171, 0.8367, 0.6138], ["Ga", 0.9998, 0.0056, 0.614], ["Ga", 0.1713, 0.3354, 0.6153], ["Ga", 0.3326, 0.6632, 0.6154], ["Ga", 0.3325, 0.1674, 0.613], ["Ga", 0.4992, 0.503, 0.6133], ["Ga", 0.6696, 0.837, 0.6131], ["Ga", 0.5004, 0.0039, 0.6108], ["Ga", 0.6722, 0.3377, 0.6141], ["Ga", 0.834, 0.6694, 0.6134], ["Ga", 0.8334, 0.1681, 0.6135], ["N", 0.1704, 0.6701, 0.5999], ["N", 0.3332, 0.0026, 0.5983], ["N", 0.167, 0.1693, 0.5994], ["N", 0.3326, 0.5003, 0.5992], ["N", 0.499, 0.8331, 0.6009], ["N", 0.5033, 0.3355, 0.6011], ["N", 0.6676, 0.6693, 0.5992], ["N", 0.8339, 0.0035, 0.5989], ["N", 0.6701, 0.1721, 0.5988], ["N", 0.8361, 0.5033, 0.5997], ["N", 0.0025, 0.8379, 0.6012], ["N", 0.003, 0.3386, 0.6023], ["Ga", 0.1674, 0.667, 0.5574], ["Ga", 0.3326, 0.0002, 0.5564], ["Ga", 0.1665, 0.1673, 0.5571], ["Ga", 0.3327, 0.4999, 0.5571], ["Ga", 0.4993, 0.8322, 0.5575], ["Ga", 0.5007, 0.3336, 0.5576], ["Ga", 0.6668, 0.6669, 0.5569], ["Ga", 0.8335, 0.0005, 0.5568], ["Ga", 0.6677, 0.1681, 0.5566], ["Ga", 0.8339, 0.5003, 0.5572], ["Ga", 0.0006, 0.8343, 0.5577], ["Ga", 0.001, 0.3346, 0.5582], ["N", 0.0, 0.5, 0.543], ["N", 0.1667, 0.8333, 0.543], ["N", 0.0, 0.0, 0.543], ["N", 0.1667, 0.3333, 0.543], ["N", 0.3333, 0.6667, 0.543], ["N", 0.3333, 0.1667, 0.543], ["N", 0.5, 0.5, 0.543], ["N", 0.6667, 0.8333, 0.543], ["N", 0.5, 0.0, 0.543], ["N", 0.6667, 0.3333, 0.543], ["N", 0.8333, 0.6667, 0.543], ["N", 0.8333, 0.1667, 0.543], ["Ga", 0.0, 0.5, 0.5002], ["Ga", 0.1667, 0.8333, 0.5002], ["Ga", 0.0, 0.0, 0.5002], ["Ga", 0.1667, 0.3333, 0.5002], ["Ga", 0.3333, 0.6667, 0.5002], ["Ga", 0.3333, 0.1667, 0.5002], ["Ga", 0.5, 0.5, 0.5002], ["Ga", 0.6667, 0.8333, 0.5002], ["Ga", 0.5, 0.0, 0.5002], ["Ga", 0.6667, 0.3333, 0.5002], ["Ga", 0.8333, 0.6667, 0.5002], ["Ga", 0.8333, 0.1667, 0.5002], ["N", 0.1667, 0.6667, 0.4862], ["N", 0.3333, 1.0, 0.4862], ["N", 0.1667, 0.1667, 0.4862], ["N", 0.3333, 0.5, 0.4862], ["N", 0.5, 0.8333, 0.4862], ["N", 0.5, 0.3333, 0.4862], ["N", 0.6667, 0.6667, 0.4862], ["N", 0.8333, 1.0, 0.4862], ["N", 0.6667, 0.1667, 0.4862], ["N", 0.8333, 0.5, 0.4862], ["N", 0.0, 0.8333, 0.4862], ["N", 1.0, 0.3333, 0.4862], ["Ga", 0.1667, 0.6667, 0.4434], ["Ga", 0.3333, 1.0, 0.4434], ["Ga", 0.1667, 0.1667, 0.4434], ["Ga", 0.3333, 0.5, 0.4434], ["Ga", 0.5, 0.8333, 0.4434], ["Ga", 0.5, 0.3333, 0.4434], ["Ga", 0.6667, 0.6667, 0.4434], ["Ga", 0.8333, 1.0, 0.4434], ["Ga", 0.6667, 0.1667, 0.4434], ["Ga", 0.8333, 0.5, 0.4434], ["Ga", 0.0, 0.8333, 0.4434], ["Ga", 1.0, 0.3333, 0.4434], ["N", 0.0, 0.5, 0.4294], ["N", 0.1667, 0.8333, 0.4294], ["N", 0.0, 0.0, 0.4294], ["N", 0.1667, 0.3333, 0.4294], ["N", 0.3333, 0.6667, 0.4294], ["N", 0.3333, 0.1667, 0.4294], ["N", 0.5, 0.5, 0.4294], ["N", 0.6667, 0.8333, 0.4294], ["N", 0.5, 0.0, 0.4294], ["N", 0.6667, 0.3333, 0.4294], ["N", 0.8333, 0.6667, 0.4294], ["N", 0.8333, 0.1667, 0.4294], ["Ga", 0.0, 0.5, 0.3866], ["Ga", 0.1667, 0.8333, 0.3866], ["Ga", 0.0, 0.0, 0.3866], ["Ga", 0.1667, 0.3333, 0.3866], ["Ga", 0.3333, 0.6667, 0.3866], ["Ga", 0.3333, 0.1667, 0.3866], ["Ga", 0.5, 0.5, 0.3866], ["Ga", 0.6667, 0.8333, 0.3866], ["Ga", 0.5, 0.0, 0.3866], ["Ga", 0.6667, 0.3333, 0.3866], ["Ga", 0.8333, 0.6667, 0.3866], ["Ga", 0.8333, 0.1667, 0.3866], ["N", 0.1667, 0.6667, 0.3726], ["N", 0.3333, 1.0, 0.3726], ["N", 0.1667, 0.1667, 0.3726], ["N", 0.3333, 0.5, 0.3726], ["N", 0.5, 0.8333, 0.3726], ["N", 0.5, 0.3333, 0.3726], ["N", 0.6667, 0.6667, 0.3726], ["N", 0.8333, 1.0, 0.3726], ["N", 0.6667, 0.1667, 0.3726], ["N", 0.8333, 0.5, 0.3726], ["N", 0.0, 0.8333, 0.3726], ["N", 1.0, 0.3333, 0.3726], ["H", 0.3333, 1.0, 0.3503], ["H", 0.1667, 0.1667, 0.3503], ["H", 0.3333, 0.5, 0.3503], ["H", 0.5, 0.8333, 0.3503], ["H", 0.6667, 0.6667, 0.3503], ["H", 0.6667, 0.1667, 0.3503], ["H", 0.8333, 0.5, 0.3503], ["H", 0.0, 0.8333, 0.3503], ["H", 1.0, 0.3333, 0.3503], ["Ga", 0.9954, 0.4921, 0.9978], ["Ga", 0.166, 0.8357, 0.001], ["Ga", 0.9932, 0.992, 0.0005], ["Ga", 0.1649, 0.3314, 0.0009], ["Ga", 0.3308, 0.6616, 0.0008], ["Ga", 0.3351, 0.1665, 0.9997], ["Ga", 0.4971, 0.4958, 0.0003], ["Ga", 0.6636, 0.8314, 0.9999], ["Ga", 0.4952, 0.9974, 0.0007], ["Ga", 0.6665, 0.3344, 0.0], ["Ga", 0.8373, 0.664, 1.0], ["Ga", 0.8332, 0.1614, 0.9992], ["N", 0.1622, 0.6631, 0.0122], ["N", 0.3329, 0.0014, 0.0153], ["N", 0.1639, 0.1619, 0.0125], ["N", 0.3321, 0.4969, 0.015], ["N", 0.497, 0.8303, 0.0143], ["N", 0.4995, 0.3318, 0.0146], ["N", 0.6673, 0.6643, 0.0123], ["N", 0.8289, 0.9957, 0.0149], ["N", 0.6664, 0.1654, 0.0125], ["N", 0.8344, 0.4965, 0.0144], ["N", 0.9985, 0.8305, 0.0151], ["N", 0.9975, 0.3298, 0.014], ["Ga", 0.1654, 0.6657, 0.056], ["Ga", 0.3335, 0.0006, 0.0572], ["Ga", 0.1665, 0.1658, 0.0562], ["Ga", 0.3334, 0.4996, 0.0572], ["Ga", 0.4999, 0.8332, 0.0568], ["Ga", 0.5, 0.333, 0.0569], ["Ga", 0.6671, 0.6666, 0.0561], ["Ga", 0.8327, 0.9997, 0.057], ["Ga", 0.667, 0.1668, 0.056], ["Ga", 0.8339, 0.4995, 0.0566], ["Ga", 0.9997, 0.833, 0.0571], ["Ga", 0.9993, 0.3331, 0.0565], ["N", 0.0, 0.5, 0.0708], ["N", 0.1667, 0.8333, 0.0708], ["N", 0.0, 0.0, 0.0708], ["N", 0.1667, 0.3333, 0.0708], ["N", 0.3333, 0.6667, 0.0708], ["N", 0.3333, 0.1667, 0.0708], ["N", 0.5, 0.5, 0.0708], ["N", 0.6667, 0.8333, 0.0708], ["N", 0.5, 0.0, 0.0708], ["N", 0.6667, 0.3333, 0.0708], ["N", 0.8333, 0.6667, 0.0708], ["N", 0.8333, 0.1667, 0.0708], ["Ga", 0.0, 0.5, 0.1136], ["Ga", 0.1667, 0.8333, 0.1136], ["Ga", 0.0, 0.0, 0.1136], ["Ga", 0.1667, 0.3333, 0.1136], ["Ga", 0.3333, 0.6667, 0.1136], ["Ga", 0.3333, 0.1667, 0.1136], ["Ga", 0.5, 0.5, 0.1136], ["Ga", 0.6667, 0.8333, 0.1136], ["Ga", 0.5, 0.0, 0.1136], ["Ga", 0.6667, 0.3333, 0.1136], ["Ga", 0.8333, 0.6667, 0.1136], ["Ga", 0.8333, 0.1667, 0.1136], ["N", 0.1667, 0.6667, 0.1277], ["N", 0.3333, 1.0, 0.1277], ["N", 0.1667, 0.1667, 0.1277], ["N", 0.3333, 0.5, 0.1277], ["N", 0.5, 0.8333, 0.1277], ["N", 0.5, 0.3333, 0.1277], ["N", 0.6667, 0.6667, 0.1277], ["N", 0.8333, 1.0, 0.1277], ["N", 0.6667, 0.1667, 0.1277], ["N", 0.8333, 0.5, 0.1277], ["N", 0.0, 0.8333, 0.1277], ["N", 1.0, 0.3333, 0.1277], ["Ga", 0.1667, 0.6667, 0.1705], ["Ga", 0.3333, 1.0, 0.1705], ["Ga", 0.1667, 0.1667, 0.1705], ["Ga", 0.3333, 0.5, 0.1705], ["Ga", 0.5, 0.8333, 0.1705], ["Ga", 0.5, 0.3333, 0.1705], ["Ga", 0.6667, 0.6667, 0.1705], ["Ga", 0.8333, 1.0, 0.1705], ["Ga", 0.6667, 0.1667, 0.1705], ["Ga", 0.8333, 0.5, 0.1705], ["Ga", 0.0, 0.8333, 0.1705], ["Ga", 1.0, 0.3333, 0.1705], ["N", 0.0, 0.5, 0.1845], ["N", 0.1667, 0.8333, 0.1845], ["N", 0.0, 0.0, 0.1845], ["N", 0.1667, 0.3333, 0.1845], ["N", 0.3333, 0.6667, 0.1845], ["N", 0.3333, 0.1667, 0.1845], ["N", 0.5, 0.5, 0.1845], ["N", 0.6667, 0.8333, 0.1845], ["N", 0.5, 0.0, 0.1845], ["N", 0.6667, 0.3333, 0.1845], ["N", 0.8333, 0.6667, 0.1845], ["N", 0.8333, 0.1667, 0.1845], ["Ga", 0.0, 0.5, 0.2273], ["Ga", 0.1667, 0.8333, 0.2273], ["Ga", 0.0, 0.0, 0.2273], ["Ga", 0.1667, 0.3333, 0.2273], ["Ga", 0.3333, 0.6667, 0.2273], ["Ga", 0.3333, 0.1667, 0.2273], ["Ga", 0.5, 0.5, 0.2273], ["Ga", 0.6667, 0.8333, 0.2273], ["Ga", 0.5, 0.0, 0.2273], ["Ga", 0.6667, 0.3333, 0.2273], ["Ga", 0.8333, 0.6667, 0.2273], ["Ga", 0.8333, 0.1667, 0.2273], ["N", 0.1667, 0.6667, 0.2413], ["N", 0.3333, 1.0, 0.2413], ["N", 0.1667, 0.1667, 0.2413], ["N", 0.3333, 0.5, 0.2413], ["N", 0.5, 0.8333, 0.2413], ["N", 0.5, 0.3333, 0.2413], ["N", 0.6667, 0.6667, 0.2413], ["N", 0.8333, 1.0, 0.2413], ["N", 0.6667, 0.1667, 0.2413], ["N", 0.8333, 0.5, 0.2413], ["N", 0.0, 0.8333, 0.2413], ["N", 1.0, 0.3333, 0.2413], ["H", 0.3333, 1.0, 0.2636], ["H", 0.1667, 0.1667, 0.2636], ["H", 0.3333, 0.5, 0.2636], ["H", 0.5, 0.8333, 0.2636], ["H", 0.6667, 0.6667, 0.2636], ["H", 0.6667, 0.1667, 0.2636], ["H", 0.8333, 0.5, 0.2636], ["H", 0.0, 0.8333, 0.2636], ["H", 1.0, 0.3333, 0.2636], ["Ti", 0.2734, 0.3301, 0.8777], ["Ti", 0.6499, 0.1488, 0.9011], ["Ti", 0.9045, 0.5703, 0.8266], ["O", 0.46, 0.9749, 0.9611], ["O", 0.5033, 0.2333, 0.7965], ["Ti", 0.6417, 0.1554, 0.6743], ["O", 0.251, 0.3081, 0.7951], ["O", 0.3925, 0.3026, 0.8539], ["Ti", 0.8446, 0.5083, 0.677], ["O", 0.1731, 0.985, 0.9084], ["O", 0.8114, 0.6494, 0.6534], ["O", 0.0833, 0.3198, 0.7502], ["O", 0.8907, 0.4259, 0.7049], ["O", 0.3632, 0.8529, 0.6937], ["O", 0.4877, 0.8168, 0.8552], ["O", 0.9664, 0.4516, 0.9569], ["O", 0.0078, 0.5603, 0.6547], ["O", 0.694, 0.8449, 0.6533], ["O", 0.3441, 0.6491, 0.9605], ["O", 0.6704, 0.672, 0.7577], ["O", 0.1855, 0.0304, 0.6978], ["Ti", 0.2505, 0.3028, 0.7546], ["O", 0.0779, 0.5977, 0.7567], ["O", 0.1233, 0.1712, 0.872], ["O", 0.6722, 0.0436, 0.7], ["O", 0.8536, 0.1424, 0.9595], ["O", 0.7987, 0.1431, 0.6535], ["O", 0.9724, 0.7375, 0.8117], ["O", 0.2505, 0.8717, 0.8526], ["O", 0.4625, 0.9574, 0.8059], ["O", 0.7338, 0.1481, 0.7946], ["Ti", 0.0313, 0.454, 0.7326], ["Ti", 0.2, 0.6973, 0.6803], ["O", 0.9563, 0.1045, 0.9136], ["Ti", 0.1176, 0.7822, 0.7478], ["O", 0.6402, 0.988, 0.9141], ["Ti", 0.0326, 0.9947, 0.8897], ["Ti", 0.9119, 0.2155, 0.7769], ["O", 0.2076, 0.8469, 0.6535], ["Ti", 0.1378, 0.9035, 0.8249], ["O", 0.5129, 0.5026, 0.8099], ["Ti", 0.3263, 0.4812, 0.9372], ["O", 0.1882, 0.5286, 0.7036], ["O", 0.1986, 0.3314, 0.6554], ["Sn", 0.4775, 0.8303, 0.9372], ["O", 0.0645, 0.554, 0.8312], ["Sn", 0.6605, 0.6711, 0.6756], ["O", 0.1971, 0.8725, 0.7863], ["O", 0.262, 0.0827, 0.8136], ["O", 0.8303, 0.0163, 0.7661], ["Sn", 0.9899, 0.2953, 0.9318], ["O", 0.7178, 0.5551, 0.7023], ["O", 0.0271, 0.9136, 0.8553], ["Ti", 0.4475, 0.9501, 0.8448], ["Sn", 0.8247, 0.8594, 0.7451], ["Ti", 0.8259, 0.9586, 0.937], ["O", 0.3678, 0.1785, 0.959], ["Ti", 0.3173, 0.0158, 0.6771], ["O", 0.86, 0.3244, 0.756], ["Ti", 0.1787, 0.7574, 0.8903], ["O", 0.6685, 0.3699, 0.9602], ["O", 0.5813, 0.1035, 0.8635], ["O", 0.4415, 0.6588, 0.9125], ["O", 0.4199, 0.4675, 0.7541], ["O", 0.6927, 0.5073, 0.9143], ["Ti", 0.4877, 0.9701, 0.7239], ["Ti", 0.739, 0.6502, 0.8863], ["Ti", 0.8311, 0.0195, 0.6785], ["O", 0.1669, 0.3529, 0.9608], ["O", 0.3024, 0.6251, 0.6552], ["Ti", 0.1468, 0.1614, 0.6817], ["O", 0.8785, 0.65, 0.9614], ["O", 0.9797, 0.1221, 0.7019], ["O", 0.9833, 0.8305, 0.7483], ["O", 0.2411, 0.6514, 0.8811], ["O", 0.0056, 0.6449, 0.9091], ["Ti", 0.6792, 0.2924, 0.777], ["O", 0.311, 0.5849, 0.796], ["O", 0.492, 0.5832, 0.704], ["O", 0.1808, 0.8889, 0.9626], ["O", 0.9886, 0.0393, 0.6534], ["O", 0.827, 0.2946, 0.9089], ["O", 0.2836, 0.477, 0.8527], ["O", 0.4664, 0.4649, 0.9603], ["O", 0.3037, 0.9261, 0.7401], ["Ti", 0.4223, 0.6502, 0.8719], ["O", 0.7788, 0.849, 0.7031], ["Ti", 0.6072, 0.9589, 0.7819], ["O", 0.5404, 0.0962, 0.7572], ["Ti", 0.5932, 0.5131, 0.7344], ["O", 0.1755, 0.4041, 0.9089], ["O", 0.4926, 0.1291, 0.6989], ["Ti", 0.3504, 0.054, 0.7751], ["O", 0.8407, 0.8377, 0.9041], ["O", 0.6502, 0.8448, 0.9591], ["O", 0.3882, 0.3761, 0.9116], ["O", 0.2618, 0.3186, 0.7065], ["O", 0.712, 0.3462, 0.6559], ["Ti", 0.3052, 0.0045, 0.9382], ["Ti", 0.4901, 0.6154, 0.7869], ["O", 0.6349, 0.3902, 0.7496], ["Ti", 0.8681, 0.5313, 0.9353], ["O", 0.3046, 0.1444, 0.6529], ["Ti", 0.5255, 0.3443, 0.9355], ["O", 0.7796, 0.4302, 0.803], ["O", 0.5961, 0.8037, 0.7982], ["O", 0.284, 0.1557, 0.7554], ["O", 0.5811, 0.629, 0.8706], ["O", 0.0889, 0.7122, 0.7074], ["O", 0.019, 0.308, 0.808], ["O", 0.5156, 0.1878, 0.9159], ["O", 0.5422, 0.8685, 0.7463], ["O", 0.4918, 0.5243, 0.6527], ["Ti", 0.3945, 0.2997, 0.8149], ["O", 0.8225, 0.5973, 0.8598], ["Ti", 0.3178, 0.485, 0.6826], ["Ti", 0.1669, 0.4746, 0.8201], ["O", 0.3323, 0.8669, 0.9146], ["O", 0.5026, 0.0461, 0.6497], ["O", 0.9363, 0.9446, 0.9622]]}, "definitions": "The barrier for holes is the channel's valence edge less the insulator's, and that for electrons is the insulator's conduction edge less the channel's. By our own rule, the glass's valence edge passes over one filled level for every 20 anions, which in oxides usually puts it 0.2 to 0.7 eV under the highest, and with nitrogen can put it further. Its conduction edge passes over up to as many empty levels that are spread over fewer than ten atoms.", "run_times": ["r²SCAN and HSE06 on the channel's crystal (4 atoms): 11 s on 16 vCPUs (Intel Xeon).", "melt, quench and vibrations of the glass with PET-MAD, 6 runs (105 atoms): 926 to 996 s each on 4 vCPUs (Intel Xeon).", "r²SCAN relaxation of the glass in the DFT code, 6 runs (105 atoms): 192 to 433 s each on 16 vCPUs (AMD EPYC).", "levels of the glass in the DFT code, once with HSE06 and twice with dielectric-dependent PBE0, 6 runs (105 atoms): 382 to 717 s each on 16 vCPUs (AMD EPYC, Intel Xeon).", "melt and quench of the insulator on the channel with PET-MAD, 10 runs (288 atoms): 1,511 to 2,549 s each on 16 vCPUs (AMD EPYC).", "r²SCAN relaxation of the stack in the DFT code, 10 runs (378 atoms): 548 to 1,184 s each on 16 vCPUs (Intel Xeon)."]}